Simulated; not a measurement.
{"formula": "BaCl2", "space_group": "Fm-3m", "property": "electronic permittivity and Born charges", "method": {"name": "HSE06 perturbation theory, with the ions held, on the structure from r²SCAN+rVV10", "program": "dft", "known_error": "In our tests of HSE06 on 19 crystals without moments, the electronic permittivity was typically 2% from the measured one, and at worst 35% too low."}, "notes": ["The indices and the reflectance, at normal incidence, hold well below the gap and above the vibrations, and the polarisability is by Clausius and Mossotti's relation.", "The structure's stability wasn't tested in HSE06.", "The remaining notes are on the crystal's structure and ground state.", "A real form can lie above another if it is made at high pressure or temperature. DFT can also misrank two forms, as r²SCAN puts rutile above anatase, and hcp Co above bcc.", "The gap of a halide in r²SCAN+rVV10 is typically 25 to 35% too narrow, by our tests."], "structure": {"cell": {"a": 7.291}, "sites": [["Ba", "4a", 0, 0, 0], ["Cl", "8c", 0.25, 0.25, 0.25]], "relaxed_in": "r²SCAN+rVV10", "starting_structure": "a measured one from the Crystallography Open Database"}, "values": {"electronic_permittivity": 2.76, "refractive_index": 1.66, "principal_refractive_indices": [1.661, 1.661, 1.661], "birefringence": 0.0, "reflectance_below_the_gap": 0.062, "electronic_polarisability_Å3_per_formula_unit": 8.54, "electronic_permittivity_tensor": [[2.76, 0, 0], [0, 2.76, 0], [0, 0, 2.76]], "born_charges_e": [{"site": "Ba", "mean": 2.59}, {"site": "Cl", "mean": -1.3}]}, "measured": ["Measured on BaCl2 (α, Pnma): refractive index 1.73 (at 589 nm).", "Measured on BaCl2 (α, Pnma): refractive index 1.736.", "Measured on BaCl2 (monoclinic): refractive index 1.7361 (anisotropic crystal)."], "ground_state": {"method": "r²SCAN+rVV10", "program": "dft", "energy_above_hull_meV_per_atom": 15, "magnetic_order": "none"}, "notes_on_the_results": {"notes": ["The remaining notes are on the crystal's structure and ground state.", "The crystal lies 15 meV per atom above another structure of this formula, a measured one (COD 1528836) in space group Pnma."]}, "run_times": {"this_property": ["HSE06 single point (3 atoms, 3×3×3 k-mesh): 4 s on 16 vCPUs (AMD EPYC).", "HSE06 DFPT permittivity and Born charges with their ground state (3 atoms, 3×3×3 k-mesh, further k-points of its own for the field's response): 9 s on 16 vCPUs (AMD EPYC).", "Together these used 3.5 vCPU-minutes."]}}